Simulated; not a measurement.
{"formula": "Rb3Y3PuS8", "space_group": "R-3m", "property": "orbital make-up of the electronic states", "method": {"name": "r²SCAN+rVV10, with Löwdin's projections of the states", "program": "our DFT code", "known_error": "In our tests on 61 crystals, our DFT code and VASP agreed within 0.05 eV on a centre and 1 point on a share nine times in ten, but another choice of orbitals often changes a share by 10 to 60% of itself, and typically moves a centre by 0.1 eV, or by 0.3 for an early metal's d and 0.7 for a metal's p."}, "notes": ["Our DFT code projects the states on free atoms' orbitals, made orthogonal by Löwdin's method, and our own script averages over energy, so counts and shares are approximate.", "A shell's centre is the mean energy of the middle 80% of its filled states, over all its element's atoms, and its marks are the means around their 10% and 90% points. Its count includes its share of the bonds, so a formally empty shell has one too.", "Energies are from the valence-band top, and states are counted down to −12 eV, or −17 for Rb 4p, Y 4d, Pu 6d and S 3p. A shell may have gaps between its marks, so its centre is a mean and needn't be a level. Weight in a distant band can pull a mark far out, and the centre too.", "In reality the 5f states of Pu are much changed by spin–orbit coupling and by correlation, which are left out, so their figures are only a rough guide.", "The shares of the highest filled and the lowest empty state are means over any states that are degenerate with them. Those within 0.3 eV can differ, since a flatter band nearby can outweigh that state.", "The rest of the states lies in shells that aren't named, such as most elements' outer s, or in no orbital, as between the atoms. Most metals' empty p shells aren't projected on, so their neighbours' counts and shares take in part of that weight.", "The d shells of Y and Pu are wide enough to take in part of the neighbours' states, so their weight in the filled states can be too high.", "These states are calculated without spin–orbit coupling, which would split Rb 4p.", "The remaining notes are on the crystal's structure and ground state.", "A partly filled 5f shell has several states in r²SCAN, and a calculation can end in one that is up to 0.1 eV per atom above the lowest, with another gap and another ranking of the magnetic orders.", "r²SCAN puts the filled 5f levels of plutonium too high and the empty ones too low, so the real gap may be much wider than r²SCAN's.", "r²SCAN+rVV10 can choose the wrong magnetic order, or give one to a crystal that really has none."], "caution": "The crystal's structure or ground state is in some doubt; see the notes after the results.", "values": {"filled_shells": {"Rb 4p": {"electrons_per_atom": 6.0, "centre_eV": -10.33, "lower_mark_eV": -10.9, "upper_mark_eV": -10.1}, "Y 4d": {"electrons_per_atom": 1.7, "centre_eV": null, "lower_mark_eV": null, "upper_mark_eV": -1.3}, "Pu 6d": {"electrons_per_atom": 2.4, "centre_eV": null, "lower_mark_eV": null, "upper_mark_eV": -1.7}, "Pu 5f": {"electrons_per_atom": 5.0, "centre_eV": -1.17, "lower_mark_eV": -2.1, "upper_mark_eV": -0.2}, "S 3p": {"electrons_per_atom": 4.8, "centre_eV": -1.74, "lower_mark_eV": -2.8, "upper_mark_eV": -0.8}}, "shares_within_0.3_eV_of_the_valence_band_top_percent": {"Pu 5f": 50, "S 3p": 45, "Y 4d": 2, "the rest": 2}, "shares_within_0.3_eV_of_the_conduction_band_bottom_percent": {"Pu 5f": 82, "S 3p": 12, "Y 4d": 4, "the rest": 2}, "shares_of_the_highest_filled_state_percent": {"Pu 5f": 51, "S 3p": 47, "the rest": 1}, "shares_of_the_lowest_empty_state_percent": {"Pu 5f": 90, "S 3p": 6, "Y 4d": 3, "the rest": 2}, "other_spins_edge_below_the_valence_band_top_eV": 0.47, "other_spins_edge_above_the_conduction_band_bottom_eV": 1.15, "top_and_bottom_have_opposite_spins": false}, "structure": {"cell": {"a": 8.03, "c": 23.124}, "sites": [["Rb", "9d", 0.5, 0, 0.5], ["Y", "9e", 0.5, 0, 0], ["Pu", "3a", 0, 0, 0], ["S", "6c", 0, 0, 0.2692], ["S", "18h", 0.1641, 0.8359, 0.0629]], "relaxed_in": "r²SCAN+rVV10", "starting_structure": "a calculated one from the Alexandria database"}, "ground_state": {"method": "r²SCAN+rVV10", "program": "our DFT code", "energy_above_hull_meV_per_atom": 16, "magnetic_order": "ferromagnetic", "kind_of_order_is_decided_in_this_method": false}, "notes_on_the_results": {"notes": ["Part of Y 4d lies far down, among the s bands, which pull its lower mark down to −11.4 eV, and can pull its centre too, which comes out at −3.02 eV, so neither is given as a value.", "Part of Pu 6d lies far down, among the s bands, which pull its lower mark down to −11.7 eV, and can pull its centre too, which comes out at −4.34 eV, so neither is given as a value.", "The highest energy at which Rb 4p holds most of the states is −9.90 eV, and the next band begins 6.40 eV above that.", "The remaining notes are on the crystal's structure and ground state.", "The ground state's moments on plutonium are the spins alone, without the orbital moments that spin–orbit coupling brings. The real moments on plutonium, and their order, may be quite different, or they may vanish.", "The magnetic order is undecided, since the lowest states are too close to rank with confidence.", "The gap depends on the order: in r²SCAN+rVV10 and on the same k-points, another state, with opposed spins and no net moment, has a gap that is 0.14 eV wider."]}, "run_times": {"this_property": ["Our DFT code, r²SCAN+rVV10 single point with density of states (30 atoms, 48 k-points, 320-point k-mesh for the density of states, spin-polarised): 8.5 min on 16 vCPUs (Intel Xeon)."]}}